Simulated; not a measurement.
{"formula": "Mn8Co2C", "space_group": "Pmmm", "property": "relaxed structure and formation energy", "method": {"name": "r²SCAN", "program": "dft", "known_error": "On magnetic metals in our tests, it missed measured formation enthalpies by 0.08 eV per atom and volumes by 2% on average. Its competing phases and elements may have used any of our builds. Put on one zero, their energies agreed within 0.13 meV per atom in nine of ten, but about one magnetic run in fifty ended in another state."}, "notes": ["A learned potential took the relaxation's first steps, and DFT finished it. No distortion of lower symmetry was looked for, except any that an order of spins or orbitals brings, so the crystal may be unstable against one.", "The hull is built from a list of measured and predicted phases of these elements, in the same method. Most of those were relaxed by a learned potential and then loosely by DFT, which in a few left the potential's cell as it was.", "In our tests the cohesive energies of 22 transition metals missed by 0.4 eV per atom on average, and a compound carries its elements' errors in proportion.", "The states at the Fermi level are averaged over about 0.1 eV.", "A label such as Mn1 counts that element's sites, in the structure's order.", "Our list of phases has no other structure of this formula, so none was compared.", "r²SCAN puts the magnetic metals Cr, Fe and Co too low in energy beside many of their compounds, so one that has been made can seem unstable, most of all where that element is among its competing phases. In our tests, the formation energies of CoSb, Co₂P, Zr₂Co, HfCo₂, FeGe, FeSi and Cr₃Si lay about 0.1 to 0.2 eV per atom above measured ones, but those of Pt's alloys with Cr or Fe (CrPt₃, FePt, FePt₃ and Fe₃Pt) lay about as far below.", "r²SCAN can give a metal moments that are too large, or that the real one lacks, and can choose the wrong order.", "r²SCAN's large moments on Mn made several metals' volumes over 5% too large in our tests."], "structure": {"cell": {"a": 3.072, "b": 4.082, "c": 10.707}, "sites": [["Mn", "1a", 0, 0, 0], ["Mn", "1f", 0.5, 0.5, 0], ["Mn", "2q", 0, 0, 0.3777], ["Mn", "2r", 0, 0.5, 0.1914], ["Mn", "2t", 0.5, 0.5, 0.3818], ["Co", "2s", 0.5, 0, 0.1897], ["C", "1d", 0.5, 0, 0.5]], "relaxed_in": "r²SCAN", "before_relaxation": {"source": "a calculated one from the Alexandria database", "space_group": "P4/mmm", "cell": {"a": 3.513, "c": 9.457}, "sites": [["Mn", "2e", 0, 0.5, 0.5], ["Mn", "2g", 0, 0, 0.3048], ["Mn", "4i", 0, 0.5, 0.1255], ["Co", "2h", 0.5, 0.5, 0.314], ["C", "1c", 0.5, 0.5, 0]]}}, "values": {"formation_energy_eV_per_atom": 0.0, "energy_above_hull_meV_per_atom": 158, "cohesive_energy_eV_per_atom": 3.9, "band_gap_eV": 0.0, "states_at_fermi_level_per_eV_per_atom": 0.65, "unenhanced_sommerfeld_coefficient_mJ_per_K2_per_mol_of_atoms": 1.54, "density_g_per_cm3": 7.04, "volume_Å3_per_atom": 12.21, "magnetic_order": "antiferromagnetic", "kind_of_order_is_decided_in_this_method": true, "net_moment_μB_per_formula_unit": 0.0, "dimensions_of_bonding": 3, "is_polar": false, "nearest_neighbours_Å": {"Mn–C": 2.02, "Mn–Co": 2.53, "Mn–Mn": 2.53}, "neighbours": {"Mn1": "4 Co at 2.55 Å and 10 Mn (4 at 2.55, 4 at 2.89 and 2 at 3.07 Å)", "Mn2": "10 Mn (4 at 2.55, 4 at 2.56 and 2 at 3.07 Å) and 4 Co at 2.88 Å", "Mn3": "2 C at 2.02 Å (99° apart), 2 Co at 2.53 Å and 7 Mn (4 at 2.56, 1 at 2.62 and 2 at 2.85 Å)", "Mn4": "10 Mn at 2.55 to 3.07 Å and 4 Co at 2.55 Å", "Mn5": "2 C at 2.40 Å, 9 Mn (7 at 2.53 to 2.56 and 2 at 3.07 Å) and 2 Co at 2.90 Å", "Co": "12 Mn (8 at 2.53 to 2.55 and 4 at 2.88 to 2.90 Å)", "C": "8 Mn (4 at 2.02 and 4 at 2.40 Å) [distorted CMn₈ cube]"}, "shortest_distances_of_other_pairs_Å": {"Co–Co": 3.07}, "lowest_mixture_of_other_formulas": [{"formula": "Mn2Co", "space_group": "I4/mmm", "share_of_atoms": 0.545, "formation_energy_eV_per_atom": -0.227, "structure_is_from": "our own calculations"}, {"formula": "Mn4C", "space_group": "Pm-3m", "share_of_atoms": 0.455, "formation_energy_eV_per_atom": -0.076, "structure_is_from": "our own calculations"}], "energy_above_that_mixture_meV_per_atom": 158}, "notes_on_the_results": {"notes": ["The crystal's relaxation began in space group P4/mmm with 11 atoms in the primitive cell, and didn't keep that symmetry.", "The formation energy is relative to antiferromagnetic δ-Mn (lower in r²SCAN than its usual form), ferromagnetic fcc Co (lower in r²SCAN than its usual form) and graphite."]}, "run_times": {"relaxation_and_ground_state": ["The learned potential PET-OMat, first guess at the structure, which DFT may not use (11 atoms): 9 s on 4 vCPUs (Intel Xeon).", "r²SCAN single point, 9 runs (11 atoms, spin-polarised): from 2.3 min to 8.9 min (both of those: 384 k-points, light settings) on 4 vCPUs (Intel Xeon), summing to 57 min.", "r²SCAN relaxation, 16 runs (spin-polarised): from 15 s (11 atoms, 324 k-points, 7 steps) to 3.8 min (22 atoms, 162 k-points, 9 steps) on 16 vCPUs (Intel Xeon), summing to 20 min.", "r²SCAN single point, 93 runs (11 atoms, spin-polarised, light settings): from 16 s to 3.3 min (both of those: 384 k-points) on 4 vCPUs (Intel Xeon), summing to 99 min.", "r²SCAN single point, 15 runs (spin-polarised): from 15 s (22 atoms, 196 k-points, light settings) to 88 s (22 atoms, 392 k-points) on 16 vCPUs (Intel Xeon), summing to 9.2 min.", "r²SCAN single point with band energies (22 atoms, 392 k-points, bands at 196 k-points, spin-polarised): 2.6 min on 16 vCPUs (Intel Xeon).", "Together these used 19 vCPU-hours."]}}